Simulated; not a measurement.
{"molecule": "InMe2(OSiH3)", "what": "The cross section and rate for the ionisation of dimethyl(siloxo)indium by electrons, with its polarisability, in the gas", "formula": "C2H9InOSi", "ligands": {"Me": "methyl", "OSiH3": "siloxo"}, "about": "Each species is calculated as one molecule in vacuum, in its lowest form found. Molecules are chosen to fill series, and some have never been made.", "series": ["The ions of MMe2(OSiH3), in the gas", "The ions of InMe2X, in the gas", "The ions of InMeₙ(OSiH3), in the gas"], "method": {"structure": "The lowest form found of the neutral, a singlet, from starts that the learned potential OrbMol-v2 proposed. It was relaxed in ωB97X-D3(BJ), in PySCF.", "cross_section": "The binary-encounter-Bethe (BEB) model of Kim and Rudd (Phys. Rev. A 50, 3954), a formula with no fitted constant, on the binding and kinetic energies of Hartree–Fock orbitals from PySCF 2.15.1. Those are in def2-TZVP. The level with the largest share (79%) of the orbital that ωB97X-D3(BJ)'s ion lacks is moved to ωB97M-V's vertical ionisation energy, as is any that lies above that, and the others keep Hartree–Fock's energies, which are often too deep. The rates depend strongly on those levels, so they're rougher than the peak. It's the total over all the ions that a collision gives, but leaves out excitation followed by autoionisation. Orbitals of like energies are listed together. Atoms beyond Ne have that basis uncontracted, and SBKJC core potentials, after Huo and Kim (Chem. Phys. Lett. 319, 576). Ionisation from those cores is left out.", "on_G₀W₀'s_levels": "The same sum, on ωB97X-D3(BJ)'s orbitals in that basis, with their binding energies from PySCF's G₀W₀ (density-fitted, by analytic continuation), and with no level moved. Each estimates a band of the photoelectron spectrum, without spin–orbit coupling, though beyond about 20 eV a real band often breaks up into satellites. Levels that DFT puts deeper than 40 eV only keep DFT's energies, and are marked so. A level's make-up is Löwdin's, in the free atoms' orbitals.", "dipole_and_polarisability": "ωB97M-V without its VV10 term, in PySCF, with all electrons in x2c-TZVPPall and diffuse functions. The polarisability is the electronic part alone, from the dipole in small static fields."}, "checks_against_measurements": ["On 13 measured peak cross sections of main-group molecules (etchants, CO2 and halides of Si, Ga, Ge and Sn), BEB on Hartree–Fock's levels is off by a mean of 1.54 Å² (20.6%), and it misses the limits that were set beforehand (20% in values, 50% in their differences, and 85% of those with the right sign). Its mean signed error is -9.8%, and its largest is 3.71 Å². Its differences between related molecules are 38% off, and 10 of the 11 that are clearly not zero have the right sign. On those 13, BEB on G₀W₀'s levels is off by 22.7%, and misses the limits too. On 7 more (alcohols, oxides of nitrogen and C2H2), which are too few to judge, the two are off by 12.5% and 20.6%, or 16.1% and 19.5% with a rough value for SiMe4.", "The rates, and the cross sections away from the peak, aren't checked.", "On 240 measured photoelectron bands up to 20 eV, of 50 small closed-shell molecules with no metal (matched in order), G₀W₀ is off by a mean of 0.24 eV (1.6%) and at most 1.0 eV, which passes the limit of 3% that was set beforehand. On 58 measured first bands of closed shells, many with heavy atoms, G₀W₀ is off by a mean of 0.15 eV (1.3%) and at most 0.5 eV, which passes the limit of 3% that was set beforehand. Radicals' aren't checked.", "On 16 measured polarisabilities (of hydrides, halides, three metallocenes and OsO4), ωB97M-V is off by a mean of 0.31 Å³ (3.6%), which passes the limit of 6% that was set beforehand, as do its trends. It had no case like this one, so this counts as unchecked."], "vertical_ionisation_energy_eV": {"ωB97M-V": 9.71, "PBE0-D3(BJ)": 9.31, "r²SCAN-D4": 9.07, "B2GP-PLYP-D3(BJ)": 9.59, "CCSD(T)": 9.77}, "Hartree–Fock_orbitals_[binding_eV,kinetic_eV,electrons]": [[10.4, 33.9, 2, "moved to the ionisation energy"], [11.4, 34.1, 4], [12.4, 28.8, 2], [13.8, 36.2, 2], [14.0, 40.6, 2], [15.0, 26.0, 6], [15.0, 29.1, 2], [15.5, 32.4, 2], [18.7, 22.9, 2], [24.8, 44.5, 2], [24.9, 39.2, 2], [28.0, 117.4, 10], [34.3, 72.3, 2], [97.3, 89.6, 6], [144.5, 59.7, 2], [305.3, 436.0, 4], [557.9, 794.5, 2]], "BEB_cross_section_Å²": {"10 eV": 0.0383, "12 eV": 0.435, "15 eV": 1.73, "20 eV": 5.18, "30 eV": 9.97, "50 eV": 14.1, "70 eV": 15.1, "100 eV": 14.8, "200 eV": 11.9, "500 eV": 7.16, "1000 eV": 4.39}, "its_peak": {"eV": 76, "Å²": 15.1}, "BEB_rate_coefficient_for_Maxwellian_electrons_m³_per_s": {"kT = 2 eV": {"value": 2.9e-16, "with_the_methods'_highest_and_lowest_ionisation_energies": [2.9e-16, 3.6e-16]}, "kT = 3 eV": {"value": 2.6e-15, "with_the_methods'_highest_and_lowest_ionisation_energies": [2.6e-15, 2.9e-15]}, "kT = 5 eV": {"value": 1.8e-14, "with_the_methods'_highest_and_lowest_ionisation_energies": [1.8e-14, 1.9e-14]}, "kT = 10 eV": {"value": 9.9e-14, "with_the_methods'_highest_and_lowest_ionisation_energies": [9.9e-14, 1e-13]}}, "on_G₀W₀'s_levels": {"G₀W₀_levels_[binding_eV,kinetic_eV,electrons,make-up]": [[9.9, 40.5, 2, "54% C 2p, 24% O 2p"], [10.5, 40.0, 2, "51% O 2p, 37% H 1s"], [10.6, 34.8, 2, "29% H 1s, 28% C 2p"], [11.8, 35.5, 2, "32% C 2p, 20% O 2p"], [12.7, 30.5, 2, "39% O 2p, 30% Si 3p"], [12.7, 36.6, 2, "47% O 2p, 22% Si 3p"], [14.2, 26.8, 8, "56% C 2p, 36% H 1s"], [14.5, 32.1, 2, "28% O 2p, 25% C 2p"], [17.2, 21.8, 2, "36% Si 3s, 34% H 1s"], [22.0, 43.0, 2, "46% C 2s, 36% H 1s"], [22.0, 50.0, 2, "41% C 2s, 34% H 1s"], [24.4, 116.8, 8, "94% In 4d"], [24.8, 103.4, 2, "83% In 4d"], [28.8, 72.8, 2, "74% O 2s"], [85.1, 89.8, 6, "100% In 4p", "DFT's"], [128.2, 60.5, 2, "99% In 4s", "DFT's"], [279.5, 435.6, 4, "99% C 1s", "DFT's"], [521.6, 793.9, 2, "100% O 1s", "DFT's"]], "BEB_cross_section_Å²": {"10 eV": 0.0136, "12 eV": 0.588, "15 eV": 2.39, "20 eV": 6.24, "30 eV": 11.6, "50 eV": 15.9, "70 eV": 16.9, "100 eV": 16.4, "200 eV": 13.2, "500 eV": 7.88, "1000 eV": 4.82}, "its_peak": {"eV": 74, "Å²": 16.9}, "BEB_rate_coefficient_for_Maxwellian_electrons_m³_per_s": {"kT = 2 eV": 3.7e-16, "kT = 3 eV": 3.2e-15, "kT = 5 eV": 2.2e-14, "kT = 10 eV": 1.2e-13}, "agreement": "Its first level, at 9.88 eV, is 2% above ωB97M-V's vertical ionisation energy. Its peak is 12% above that on Hartree–Fock's levels, and its rate at kT = 3 eV is 25% above theirs."}, "in_ωB97M-V": {"dipole_moment_D": 3.49, "mean_polarisability_Å³": 13.6}, "atoms_in_ωB97X-D3(BJ)_Å": "In 0.000 0.000 0.000; C -0.106 -0.959 1.889; H -0.922 -1.696 1.870; H 0.830 -1.465 2.166; H -0.350 -0.209 2.657; C 1.338 0.331 -1.617; H 1.477 1.414 -1.757; H 0.895 -0.068 -2.542; H 2.318 -0.139 -1.455; Si -2.348 1.767 -1.576; O -1.776 0.880 -0.350; H -2.803 3.110 -1.110; H -1.308 1.995 -2.630; H -3.506 1.101 -2.239", "run_times": ["ωB97X-D3(BJ) relaxations of a neutral species, with its vibrations, and its single points in four functionals and with spin–orbit coupling, and its ions at that structure, its Hartree–Fock orbitals and its dipole in small fields, in PySCF (14 atoms): 463 s on 8 vCPUs (AMD EPYC).", "ωB97X-D3(BJ) single points of a neutral and its cation, with the neutral's Hartree–Fock orbitals and G0W0 levels, in PySCF (14 atoms): 133 s on 4 vCPUs (AMD EPYC)."]}